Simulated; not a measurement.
{"formula": "NiIrZn", "space_group": "I4mm", "property": "magnetic ground state among collinear orders", "method": {"name": "r²SCAN", "program": "dft", "known_error": "On metals of V to Ni other than oxides and halides in our tests, it told rightly whether a magnet has a net moment or is an antiferromagnet in 82 of 96, made strong magnets' net moments 14% too large on average, and gave moments to 13 of 22 that have no magnetic order. Its competing phases and elements may have used any of our builds. Put on one zero, their energies agreed within 0.13 meV per atom in nine of ten, but about one magnetic run in fifty ended in another state."}, "notes": ["The moments are spins alone, and a site's is that within a sphere whose radius is about 0.4 of its atom's shortest bond.", "The values with spin–orbit coupling rest on a further run, with no atom moved and the spins started along c. All the others leave it out.", "Plain r²SCAN's moments in the antiferromagnetic metals that we tested were about right where the measured ones are large, but 1 to 2 μB too high where those are about 2 μB or less. Plain r²SCAN also gives moments, small or large, to many metals that have no magnetic order.", "The magnetic orders were compared without spin–orbit coupling, which is strong on Ir, and can change which is lowest."], "caution": "Some of these results are doubtful; see the notes after them.", "values": {"magnetic_order": "antiferromagnetic", "kind_of_order_is_decided_in_this_method": true, "net_moment_μB_per_formula_unit": 0.0, "site_moments_μB": {"Ni": [0.64, -0.64], "Ir": [0.58, -0.58]}, "with_spin_orbit": {"sizes_of_spin_moments_μB": {"Ni": 0.6, "Ir": 0.53}}, "without_it_on_the_same_k_points": {"sizes_of_spin_moments_μB": {"Ni": 0.67, "Ir": 0.62}}, "list_of_orders": [{"order": "the ground state's order (spins opposed in all of the Ir–Ni pairs at 3.58 Å)", "energy_meV_per_magnetic_atom": -9.5}, {"order": "parallel spins (0.4 μB on Ni and 0.3 μB on Ir)", "energy_meV_per_magnetic_atom": 0}, {"order": "no moments", "energy_meV_per_magnetic_atom": 6.3}]}, "structure": {"cell": {"a": 2.689, "c": 10.602}, "sites": [["Ni", "2a", 0, 0, 0], ["Ir", "2a", 0, 0, 0.3405], ["Zn", "2a", 0, 0, 0.6618]], "relaxed_in": "r²SCAN", "starting_structure": "a calculated one from the Alexandria database"}, "ground_state": {"method": "r²SCAN", "program": "dft", "energy_above_hull_meV_per_atom": 90}, "notes_on_the_results": {"notes": ["By their coarse meshes of k-points, the list's energies can be several meV off.", "Spins are parallel out to 2.69 Å, and opposed in all of the Ir–Ni pairs at 3.61 Å and in none of the Ir–Ir pairs at 3.80 Å. The spins form (001) layers 1.7 to 3.6 Å apart, two up and two down.", "This is the lowest state found from nine collinear starts. The list's distances and energies, per Ni or Ir atom, are from rougher runs with fewer k-points, on the structure relaxed from parallel spins. With the two compared states relaxed and with the full k-points, this state lies 9.2 meV per Ni or Ir atom below parallel spins."]}}